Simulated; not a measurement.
{"formula": "Zr4NiPd", "space_group": "P4/mcc", "property": "relaxed structure and formation energy", "method": {"name": "r²SCAN", "program": "dft", "known_error": "On alloys and other crystals with few anions or none in our tests, it missed measured formation enthalpies by 0.05 eV per atom and volumes by 1.5% on average. Its competing phases and elements may have used any of our builds. Put on one zero, their energies agreed within 0.13 meV per atom in nine of ten, but about one magnetic run in fifty ended in another state."}, "notes": ["A learned potential took the relaxation's first steps, and DFT finished it. No distortion of lower symmetry was looked for, except any that an order of spins or orbitals brings, so the crystal may be unstable against one.", "The hull is built from a list of measured and predicted phases of these elements, in the same method. Most of those were relaxed by a learned potential and then loosely by DFT, which in a few left the potential's cell as it was.", "In our tests the cohesive energies of 22 transition metals missed by 0.4 eV per atom on average, and a compound carries its elements' errors in proportion.", "The states at the Fermi level are averaged over about 0.1 eV.", "The formation energy is relative to ω-Zr (lower in r²SCAN than its usual form), ferromagnetic fcc Ni and fcc Pd (ferromagnetic in r²SCAN, unlike the real metal; the moments lower that metal by about 10 meV per Pd atom).", "Our list of phases has no other structure of this formula, so none was compared."], "values": {"formation_energy_eV_per_atom": -0.392, "energy_above_hull_meV_per_atom": 5, "cohesive_energy_eV_per_atom": 5.64, "band_gap_eV": 0.0, "states_at_fermi_level_per_eV_per_atom": 1.0, "unenhanced_sommerfeld_coefficient_mJ_per_K2_per_mol_of_atoms": 2.37, "density_g_per_cm3": 7.62, "volume_Å3_per_atom": 19.26, "magnetic_order": "none", "dimensions_of_bonding": 3, "is_polar": false, "nearest_neighbours_Å": {"Ni–Ni": 2.68, "Pd–Pd": 2.68, "Zr–Ni": 2.74}, "neighbours": {"Zr": "2 Ni at 2.74 Å, 2 Pd at 2.87 Å and 11 Zr at 3.00 to 3.59 Å", "Ni": "2 Ni at 2.68 Å and 8 Zr at 2.74 Å", "Pd": "2 Pd at 2.68 Å and 8 Zr at 2.87 Å"}, "lowest_mixture_of_other_formulas": [{"formula": "Zr2Ni", "space_group": "I4/mcm", "share_of_atoms": 0.5, "formation_energy_eV_per_atom": -0.305, "structure_is_from": "the Materials Project"}, {"formula": "Zr2Pd", "space_group": "I4/mmm", "share_of_atoms": 0.5, "formation_energy_eV_per_atom": -0.49, "structure_is_from": "the Materials Project"}], "energy_above_that_mixture_meV_per_atom": 5}, "structure": {"cell": {"a": 6.572, "c": 5.35}, "sites": [["Zr", "8m", 0.1532, 0.3306, 0], ["Ni", "2a", 0, 0, 0.25], ["Pd", "2c", 0.5, 0.5, 0.25]], "relaxed_in": "r²SCAN", "before_relaxation": {"source": "a calculated one from the Alexandria database", "space_group": "P4/mcc", "cell": {"a": 6.612, "c": 5.369}, "sites": [["Zr", "8m", 0.1531, 0.331, 0], ["Ni", "2a", 0, 0, 0.25], ["Pd", "2c", 0.5, 0.5, 0.25]]}}, "notes_on_the_results": {"notes": ["The relaxed crystal is itself among the listed phases, one from Alexandria.", "No lower state came from starting with parallel or opposed spins."]}, "run_times": {"relaxation_and_ground_state": ["The learned potential PET-OMat, first guess at the structure, which DFT may not use (12 atoms): 10 s on 4 vCPUs (AMD EPYC).", "r²SCAN single point, 10 runs (12 atoms): from 6 s (144 k-points, light settings) to 44 s (144 k-points, spin-polarised, light settings) on 4 vCPUs, summing to 3.3 min.", "r²SCAN single point (12 atoms, 144 k-points, spin-polarised, light settings): 19 s on 16 vCPUs (AMD EPYC).", "r²SCAN relaxation (12 atoms, 160 k-points, 4 steps): 8 s on 16 vCPUs (AMD EPYC).", "r²SCAN single point with band energies (12 atoms, 180 k-points, bands at 100 k-points): 8 s on 16 vCPUs (AMD EPYC).", "Together these used 23 vCPU-minutes."]}}